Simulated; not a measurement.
{"formula": "SrGa2S4", "space_group": "Fddd", "property": "relaxed structure and ground state", "method": {"name": "vdW-DF-cx", "program": "VASP 6.6.1", "in_general": "The crystal is relaxed with density functional theory in VASP, a plane-wave PAW code, using vdW-DF-cx, a nonlocal van der Waals functional, with spin. DFT starts from a learned potential's guess (PET-MAD or PET-OMat) where that lies near the starting structure, and from the starting structure too where the guess goes far. A few collinear magnetic orders are tried wherever a moment survives, and the relaxation keeps the starting symmetry unless such an order lowers it. All this is at 0 K, for perfectly ordered crystals, without zero-point energy, spin–orbit coupling or a Hubbard U. VASP gives the energies, forces and stresses, and our own optimiser moves the atoms and the cell, with the stress corrected for the finite cutoff."}, "structure": {"origin_choice": 2, "cell": {"a": 12.196, "b": 20.412, "c": 20.716}, "sites": [["Sr", "8a", 0.125, 0.125, 0.125], ["Sr", "8b", 0.125, 0.125, 0.625], ["Sr", "16g", 0.125, 0.125, 0.3731], ["Ga", "32h", 0.0855, 0.3042, 0.2498], ["Ga", "32h", 0.1239, 0.2619, 0.7506], ["S", "32h", 0.0012, -0.0001, 0.916], ["S", "32h", 0.0013, 0.2504, 0.6664], ["S", "32h", 0.0022, 0.3439, 0.4989], ["S", "32h", 0.0153, 0.0803, 0.7511]], "relaxed_in": "vdW-DF-cx", "starting_structure": "a calculated one from the Materials Project", "before_relaxation": {"space_group": "Fddd", "origin_choice": 2, "cell": {"a": 12.242, "b": 20.575, "c": 20.993}, "sites": [["Sr", "8a", 0.125, 0.125, 0.125], ["Sr", "8b", 0.125, 0.125, 0.625], ["Sr", "16g", 0.125, 0.125, 0.3733], ["Ga", "32h", 0.0857, 0.3034, 0.2499], ["Ga", "32h", 0.1235, 0.2628, 0.7504], ["S", "32h", 0.001, 0, 0.9179], ["S", "32h", 0.0011, 0.2503, 0.6683], ["S", "32h", 0.0061, 0.3452, 0.499], ["S", "32h", 0.0149, 0.0772, 0.751]]}}, "values": {"volume_Å3_per_atom": 23.02, "density_g_per_cm3": 3.66, "formation_energy_eV_per_atom": -1.235, "band_gap_eV": 2.78, "least_direct_gap_eV": 2.79, "magnetic_order": "none"}, "notes_on_the_results": {"notes": ["Relaxed SrGa₂S₄: space group Fddd, 56 atoms in the primitive cell, 23.02 Å³ per atom, 3.66 g/cm³", "Neighbours: Sr1, Sr2 and Sr3 have 8 S at 3.07 to 3.11 Å. Ga1 and Ga2 have 4 S at 2.25 to 2.32 Å [GaS₄, with angles of 97 to 124°]. S1 and S2 have 2 Ga at 2.31 Å (82 to 83° apart) and 2 Sr at 3.07 to 3.11 Å. S3 and S4 have 2 Ga at 2.25 to 2.32 Å (112° apart) and 2 Sr at 3.07 Å. The shortest Ga–Ga distance is 3.04 Å and Sr–Ga 3.82 Å.", "Formation energy: −1.235 eV per atom, from fcc Sr (space group Fm-3m), α-Ga (space group Cmce) and orthorhombic S₈ (space group Fddd).", "Magnetism: no moments survive from a start with parallel spins.", "Band gap (vdW-DF-cx): 2.78 eV, indirect, from a point near k = (0, 0.69, 0) to a point near k = (0, 0.33, 0). At their nearest, the two edges' k-points lie 0.11 Å⁻¹ apart. The least direct gap is 2.79 eV, at a point near k = (0, 0.44, 0). Here k is in the reciprocal axes of the conventional cell."]}, "run_times": {"this_calculation": ["The learned potential PET-MAD, first guess at the structure, which DFT may not use (56 atoms): 9 s on 4 vCPUs (AMD EPYC).", "VASP, vdW-DF-cx single point, 2 runs (56 atoms): 7.5 min (4 k-points, spin-polarised, light settings) and 12 min (16 k-points) on 32 vCPUs (AMD EPYC).", "The learned potential PET-OMat, finite-difference Hessian to precondition DFT's relaxation (56 atoms): 11 s on 4 vCPUs (AMD EPYC).", "VASP, vdW-DF-cx relaxation (56 atoms, 4 k-points, 4 steps): 13 min on 32 vCPUs (AMD EPYC).", "VASP, vdW-DF-cx single point with band energies (56 atoms, 2×2×2 k-mesh, bands at 71 k-points): 43 min on 32 vCPUs (AMD EPYC).", "Together these used 40 vCPU-hours."]}}